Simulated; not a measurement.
{"formula": "Li5Mn5O12", "space_group": "C2/m", "property": "magnetic ground state among collinear orders", "method": {"name": "r²SCAN+U (U = 1.7 eV on Mn)", "program": "dft", "known_error": "On oxides and halides with a U in our tests, it told rightly whether a magnet has a net moment or is an antiferromagnet in 158 of 184, missed measured ordered moments by 0.3 μB on average, and gave an order to 10 of 11 that really have none. Its competing phases and elements may have used any of our builds. Put on one zero, their energies agreed within 0.13 meV per atom in nine of ten, but about one magnetic run in fifty ended in another state."}, "notes": ["The moments are spins alone, and a site's is that within a sphere whose radius is about 0.4 of its atom's shortest bond.", "A label such as Mn1 counts that element's sites, in the structure's order.", "In our tests on oxides, the gap in r²SCAN with a U missed measured ones by 0.5 eV on average, and was about as often too wide as too narrow."], "caution": "Some of these results are doubtful; see the notes after them.", "structure": {"cell": {"a": 4.925, "b": 8.764, "c": 10.252, "beta": 99.37}, "sites": [["Li", "2a", 0, 0, 0], ["Li", "8j", 0.2194, 0.1582, 0.2072], ["Mn", "2d", 0, 0.5, 0.5], ["Mn", "4g", 0, 0.3373, 0], ["Mn", "4h", 0, 0.1661, 0.5], ["O", "4i", 0.1953, 0, 0.5931], ["O", "4i", 0.3773, 0, 0.1019], ["O", "8j", 0.1407, 0.1859, 0.8956], ["O", "8j", 0.2107, 0.3229, 0.5999]], "relaxed_in": "r²SCAN+U (U = 1.7 eV on Mn)", "starting_structure": "a calculated one from the Alexandria database"}, "values": {"magnetic_order": "antiferromagnetic", "kind_of_order_is_decided_in_this_method": true, "net_moment_μB_per_formula_unit": 0.0, "site_moments_μB": {"Mn1": [3.3, -3.3], "Mn3": [2.59, -2.59], "Mn2": [2.63, -2.63]}, "list_of_orders": [{"order": "the ground state's order (spins opposed in all of the Mn3–Mn3 pairs at 2.84 Å, all of the Mn2–Mn2 pairs at 2.86 Å, all of the Mn1–Mn3 pairs at 2.87 Å, none of the Mn2–Mn2 pairs at 2.89 Å, none of the Mn1–Mn2 pairs at 5.30 Å and all at 5.34 Å)", "energy_meV_per_magnetic_atom": -3.9}, {"order": "spins opposed in all of the Mn3–Mn3 pairs at 2.84 Å, all of the Mn2–Mn2 pairs at 2.86 Å, all of the Mn1–Mn3 pairs at 2.87 Å, none of the Mn2–Mn2 pairs at 2.89 Å, all of the Mn1–Mn2 pairs at 5.30 Å and none at 5.34 Å", "energy_meV_per_magnetic_atom": -3.8}, {"order": "spins opposed in none of the Mn3–Mn3 pairs at 2.84 Å, none of the Mn2–Mn2 pairs at 2.86 Å, half of the Mn1–Mn3 pairs at 2.87 Å, all of the Mn2–Mn2 pairs at 2.89 Å, all of the Mn1–Mn2 pairs at 5.30 Å and all at 5.34 Å", "energy_meV_per_magnetic_atom": -3.0}, {"order": "parallel spins", "energy_meV_per_magnetic_atom": 0}]}, "ground_state": {"method": "r²SCAN+U", "program": "dft", "energy_above_hull_meV_per_atom": 75}, "notes_on_the_results": {"notes": ["By their coarse meshes of k-points, the list's energies can be several meV off.", "The crystal's relaxation began in space group P-1 with 22 atoms in the primitive cell, and ended within 0.03 Å of the higher symmetry of space group C2/m.", "Spins are opposed in all of the Mn2–Mn2 pairs at 2.85 Å and in all of the Mn1–Mn3 pairs at 2.86 Å.", "This is the lowest state found from 38 collinear starts. The list's distances and energies, per Mn, are from rougher runs with fewer k-points, on the structure relaxed from parallel spins. With the two compared states relaxed and with the full k-points, this state lies 7.1 meV per Mn below parallel spins. The list leaves out further states, from −3.0 up.", "The electrons with a U may settle in several states, and this is the lowest that a search found in this cell."]}}